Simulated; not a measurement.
{"material": "amorphous SiO₂/largely crystalline HfO₂ with an oxide layer of 75% Ti and 25% Tb", "family": "dipole layers between amorphous silica and largely crystalline hafnia", "design": {"dopant": "Tb", "codopant": "Ti", "share": 75}, "added_cations_1e14_per_cm2": {"Tb": 1.81, "Ti": 5.44}, "method": "Learned potentials made this structure. NEP89 quenched the two films, and PET-MAD relaxed them, and then, with every mass set to 25 u, melted the middle of the stack at 5000 K, held it at 3200 K for 4.5 ps, cooled it to 1400 K in 9 ps and then to 100 K, and relaxed it. r²SCAN in our DFT code at 500 eV (PAW, Γ point, dipole correction) then relaxed it for up to 12 steps, towards 0.12 eV/Å. Atoms tagged 0 stayed where the potentials put them, and those tagged 2 moved as one body. The undoped stacks' and crystalline oxides' values were calculated beforehand in our DFT code, with the same PAW files. A threshold shift is the vacuum step of a blank, which is the same stack with a layer of HfO₂, less this stack's. The learned potential is poor for open 4f shells, so it melted Y in place of Tb, and only the DFT relaxation tells the two apart. There Tb is trivalent, with its 4f electrons held in the core, so their levels are left out of the gap.", "check_against_measurements": "This method missed its check: for six elements, differences between mean shifts were 0.32 V off, where 0.25 was allowed and predicting no change gives 0.44. That supports a large change's direction, and not its size. The other quantities are unchecked. No measured shift was compared for Tb. Measured with Ti alone, in other stacks: about +0.25 V for 1 nm of its oxide (Maeng et al., Applied Physics Letters 96, 082905, 2010).", "limits": "There is no silicon channel, gate metal or fixed charge, and the layer was put at the interface by hand. The potentials have no explicit long-range electrostatics. PET-MAD's energies favour large dipoles more than r²SCAN's do, so it probably exaggerates differences between layers. The slab's free faces can set its gap. The melt's height is fixed by an assumed volume for each oxide, which the added thickness mostly repeats.", "note": "This is one small glass. Its step scatters from glass to glass by 0.6 to 1.2 V, depending on the layer, so only the mean of many is a prediction. A state's shares are as our DFT code divides it among the atoms, and another division would give other shares.", "caution": "Some of these results are doubtful; see the notes after them.", "zero_of_the_shifts": "The blank only adds HfO₂ to HfO₂, which should shift nothing, yet its vacuum step lies 0.26 ± 0.05 V from that of the stack with no layer, for an unknown cause. So the zero of these shifts is unsure by about that much, and those from the blank were mostly more negative than the measured ones. This layer's mean shift is negative from the blank and positive from the stack with no layer, so the calculation doesn't show which way it moves a threshold.", "threshold_shift_of_all_cells_V": {"mean": -0.127, "standard_error": 0.06, "cells": 128, "mean_from_the_stack_with_no_layer": 0.138}, "r2SCAN": {"vacuum_step_hafnia_less_silica_eV": -2.103, "slab_gap_eV": 3.392, "highest_filled_state_shares": {"O": 0.95, "Si": 0.03, "Hf": 0.0, "Ti": 0.01, "Tb": 0.01}, "lowest_empty_state_shares": {"O": 0.2, "Si": 0.01, "Hf": 0.03, "Ti": 0.76, "Tb": 0.0}, "threshold_shift_V": 1.001, "largest_force_left_eV_per_angstrom": 0.076, "dopants": {"Tb": {"effective_coordination_number": 4.89, "oxygen_bond_angstrom": 2.247, "share_of_its_oxygens_on_Si": 0.45, "share_of_its_oxygens_on_Hf": 0.36}, "Ti": {"effective_coordination_number": 4.27, "oxygen_bond_angstrom": 1.854, "share_of_its_oxygens_on_Si": 0.41, "share_of_its_oxygens_on_Hf": 0.41}}, "Si_O_Si_bridges": 41, "oxygens_on_one_Si": 14, "O_O_bonds": 0}, "structure_from_the_learned_potentials": {"cell_angstrom": [10.5, 10.5, 29.0], "elements": "O Si O Si O O Si Si O Si O Si O O O O Si O O O O Si Si O O O Si O O O O O Si O O O O Si O O O O Si O O Si Si Si O O O Si O O Si O O O O O O Si Si O O O O O Si Si Si Si O O O O O Hf O Hf O Hf O O O O Hf O O O Hf O O O Hf Hf O O O O O Hf O O O Hf O O O O O Hf Hf Hf Hf Hf Hf O O Hf O O O O Hf Hf O Hf O O Hf O Hf O O O O Hf Hf Hf O O O O Ti O O O O O O Ti O O Ti O O Ti Ti O O Ti Tb O Tb O O", "tags": "11000111100000111010100001100110101010001001010000001100100111111111110012121112111122121221121111122122122212211212212221221212222211112212121111111111111111111111111", "positions_angstrom": [[3.598, 9.009, 10.784], [7.51, 4.323, 11.556], [5.775, 4.204, 5.506], [0.482, 7.724, 6.149], [7.397, 4.171, 7.516], [3.019, 3.367, 9.753], [6.387, 1.153, 10.39], [4.62, 8.138, 11.704], [6.091, 3.882, 12.205], [7.151, 4.893, 6.069], [1.87, 5.605, 8.384], [2.647, 4.184, 8.395], [4.549, 8.046, 6.407], [10.038, 4.964, 7.38], [6.901, 2.452, 9.573], [7.525, 7.713, 9.732], [6.369, 6.546, 9.791], [0.224, 9.252, 5.605], [5.872, 9.06, 12.175], [6.677, 8.81, 7.52], [6.961, 1.016, 11.895], [1.114, 0.074, 6.057], [10.056, 5.0, 5.749], [2.691, 8.866, 8.31], [0.391, 0.531, 7.425], [2.331, 5.458, 11.418], [3.292, 1.903, 10.361], [0.072, 7.45, 7.725], [1.223, 1.496, 5.276], [10.442, 5.867, 9.998], [9.94, 9.024, 12.566], [8.544, 4.627, 5.245], [2.505, 9.619, 9.738], [0.797, 4.043, 5.269], [0.522, 3.51, 10.942], [3.434, 2.932, 5.56], [6.784, 10.296, 9.615], [5.918, 7.465, 7.038], [4.088, 4.281, 7.659], [10.306, 6.548, 5.267], [1.648, 10.146, 13.032], [8.363, 1.619, 7.61], [0.286, 5.98, 8.405], [6.977, 3.142, 14.936], [2.669, 10.062, 6.111], [9.497, 5.01, 13.665], [9.507, 0.617, 8.233], [7.537, 9.067, 8.865], [5.611, 6.534, 8.33], [2.092, 7.518, 6.097], [8.942, 9.605, 8.338], [4.738, 3.371, 6.463], [9.861, 3.491, 14.085], [9.834, 1.462, 9.575], [7.131, 2.637, 8.0], [1.788, 3.089, 7.522], [1.041, 9.529, 10.463], [5.706, 2.26, 7.233], [6.842, 6.506, 6.101], [3.922, 7.523, 13.067], [4.816, 1.413, 10.516], [9.924, 2.31, 10.945], [7.004, 9.442, 15.886], [7.146, 5.203, 10.235], [2.701, 1.878, 11.875], [5.227, 6.887, 10.881], [6.925, 10.497, 17.185], [2.664, 0.712, 9.461], [0.432, 10.073, 11.887], [0.796, 5.104, 11.205], [1.808, 2.898, 5.885], [3.081, 8.616, 6.745], [8.394, 8.591, 15.978], [1.952, 9.016, 23.751], [1.78, 4.713, 15.506], [5.452, 9.014, 23.747], [2.457, 9.396, 15.605], [0.069, 5.123, 19.479], [9.636, 7.324, 19.164], [3.703, 2.616, 23.313], [2.979, 2.65, 18.644], [7.024, 3.204, 19.821], [7.968, 1.646, 18.932], [5.623, 8.577, 15.703], [3.705, 4.086, 21.922], [7.204, 4.084, 21.931], [7.287, 6.501, 19.439], [1.961, 6.573, 23.696], [6.739, 8.304, 19.109], [0.202, 4.088, 21.935], [7.202, 2.612, 23.318], [1.883, 8.018, 18.446], [3.49, 10.422, 17.908], [8.952, 6.572, 23.703], [3.81, 4.303, 19.431], [3.641, 0.995, 19.574], [1.944, 10.402, 20.138], [5.438, 0.088, 20.07], [3.422, 4.969, 17.593], [1.956, 3.764, 23.743], [7.206, 1.359, 21.732], [6.856, 2.255, 16.681], [3.711, 6.614, 21.737], [0.195, 1.362, 21.737], [8.604, 4.956, 20.116], [5.455, 5.203, 22.219], [0.2, 9.334, 21.938], [7.205, 6.612, 21.741], [0.295, 5.525, 12.764], [3.701, 9.334, 21.931], [8.95, 3.763, 23.751], [9.221, 6.808, 16.681], [3.029, 3.152, 16.345], [3.704, 7.865, 23.324], [1.946, 6.228, 16.772], [0.202, 7.867, 23.331], [8.952, 5.204, 22.227], [0.553, 7.676, 16.206], [5.454, 1.32, 23.683], [7.202, 7.864, 23.327], [3.701, 1.359, 21.732], [0.362, 10.19, 18.002], [7.204, 9.331, 21.933], [5.454, 6.57, 23.697], [0.27, 8.927, 19.65], [0.201, 2.616, 23.321], [10.411, 3.196, 19.302], [5.453, 10.448, 22.214], [0.204, 6.615, 21.746], [8.95, 9.015, 23.755], [1.951, 10.451, 22.22], [5.45, 3.762, 23.744], [7.172, 10.169, 19.229], [7.062, 10.482, 14.631], [0.165, 5.459, 17.568], [7.621, 6.153, 17.585], [1.951, 1.324, 23.688], [8.951, 10.451, 22.221], [10.086, 1.692, 18.168], [1.955, 5.204, 22.221], [6.778, 3.709, 17.979], [8.948, 1.321, 23.694], [9.287, 5.962, 14.938], [5.675, 5.25, 20.0], [0.081, 2.273, 15.26], [10.343, 1.105, 11.94], [8.229, 5.232, 12.692], [4.172, 10.021, 13.77], [2.02, 5.098, 20.072], [9.059, 2.267, 16.588], [4.866, 1.676, 13.464], [5.571, 3.306, 13.847], [1.1, 2.283, 16.911], [5.124, 2.712, 19.948], [2.933, 0.992, 13.423], [4.832, 2.295, 16.491], [4.132, 4.161, 14.529], [6.002, 0.111, 13.145], [3.999, 8.507, 14.814], [10.227, 0.636, 14.921], [9.076, 10.031, 20.038], [2.071, 9.514, 17.385], [2.75, 5.558, 13.554], [3.165, 6.935, 15.362], [0.12, 9.122, 14.578], [2.191, 2.06, 14.694], [8.569, 3.116, 11.313]]}, "structure_after_r2SCAN": {"cell_angstrom": [10.5, 10.5, 29.0], "elements": "O Si O Si O O Si Si O Si O Si O O O O Si O O O O Si Si O O O Si O O O O O Si O O O O Si O O O O Si O O Si Si Si O O O Si O O Si O O O O O O Si Si O O O O O Si Si Si Si O O O O O Hf O Hf O Hf O O O O Hf O O O Hf O O O Hf Hf O O O O O Hf O O O Hf O O O O O Hf Hf Hf Hf Hf Hf O O Hf O O O O Hf Hf O Hf O O Hf O Hf O O O O Hf Hf Hf O O O O Ti O O O O O O Ti O O Ti O O Ti Ti O O Ti Tb O Tb O O", "tags": "11000111100000111010100001100110101010001001010000001100100111111111110012121112111122121221121111122122122212211212212221221212222211112212121111111111111111111111111", "positions_angstrom": [[3.529, 9.023, 10.8], [7.411, 4.317, 11.534], [5.775, 4.204, 5.506], [0.482, 7.724, 6.149], [7.397, 4.171, 7.516], [3.009, 3.369, 9.76], [6.351, 1.144, 10.392], [4.54, 8.155, 11.726], [5.986, 3.871, 12.168], [7.151, 4.893, 6.069], [1.87, 5.605, 8.384], [2.647, 4.184, 8.395], [4.549, 8.046, 6.407], [10.038, 4.964, 7.38], [6.866, 2.439, 9.568], [7.509, 7.718, 9.741], [6.335, 6.57, 9.8], [0.224, 9.252, 5.605], [5.757, 9.1, 12.239], [6.677, 8.81, 7.52], [6.887, 1.039, 11.919], [1.114, 0.074, 6.057], [10.056, 5.0, 5.749], [2.691, 8.866, 8.31], [0.391, 0.531, 7.425], [2.239, 5.471, 11.432], [3.255, 1.889, 10.341], [0.072, 7.45, 7.725], [1.223, 1.496, 5.276], [10.394, 5.87, 9.983], [9.835, 9.016, 12.499], [8.544, 4.627, 5.245], [2.463, 9.627, 9.722], [0.797, 4.043, 5.269], [0.457, 3.517, 10.955], [3.434, 2.932, 5.56], [6.779, 10.286, 9.637], [5.918, 7.465, 7.038], [4.088, 4.281, 7.659], [10.306, 6.548, 5.267], [1.517, 10.139, 13.045], [8.363, 1.619, 7.61], [0.286, 5.98, 8.405], [6.782, 3.197, 14.947], [2.669, 10.062, 6.111], [9.356, 5.025, 13.636], [9.507, 0.617, 8.233], [7.537, 9.067, 8.865], [5.611, 6.534, 8.33], [2.092, 7.518, 6.097], [8.942, 9.605, 8.338], [4.738, 3.371, 6.463], [9.695, 3.502, 14.05], [9.82, 1.477, 9.57], [7.131, 2.637, 8.0], [1.788, 3.089, 7.522], [0.994, 9.559, 10.443], [5.706, 2.26, 7.233], [6.842, 6.506, 6.101], [3.809, 7.552, 13.086], [4.774, 1.386, 10.523], [9.857, 2.321, 10.944], [6.788, 9.469, 15.916], [7.071, 5.201, 10.218], [2.602, 1.828, 11.833], [5.196, 6.934, 10.896], [6.708, 10.512, 17.217], [2.64, 0.713, 9.418], [0.343, 10.075, 11.856], [0.71, 5.113, 11.206], [1.808, 2.898, 5.885], [3.081, 8.616, 6.745], [8.167, 8.603, 15.988], [1.684, 8.997, 23.762], [1.579, 4.728, 15.508], [5.184, 8.995, 23.758], [2.232, 9.436, 15.6], [-0.184, 5.165, 19.49], [9.388, 7.317, 19.202], [3.434, 2.598, 23.324], [2.758, 2.659, 18.642], [6.784, 3.213, 19.816], [7.749, 1.659, 18.959], [5.41, 8.601, 15.739], [3.437, 4.067, 21.934], [6.936, 4.066, 21.942], [7.05, 6.507, 19.422], [1.692, 6.554, 23.707], [6.539, 8.324, 19.105], [-0.067, 4.07, 21.946], [6.933, 2.593, 23.329], [1.618, 8.033, 18.447], [3.229, 10.428, 17.927], [8.683, 6.553, 23.714], [3.563, 4.316, 19.436], [3.393, 1.0, 19.587], [1.681, 10.395, 20.152], [5.164, 0.069, 20.081], [3.199, 4.985, 17.602], [1.687, 3.746, 23.754], [6.938, 1.341, 21.743], [6.631, 2.267, 16.66], [3.442, 6.595, 21.748], [-0.074, 1.344, 21.748], [8.343, 4.945, 20.124], [5.186, 5.184, 22.23], [-0.069, 9.316, 21.949], [6.937, 6.594, 21.752], [0.167, 5.534, 12.755], [3.432, 9.315, 21.942], [8.682, 3.744, 23.762], [8.997, 6.808, 16.652], [2.827, 3.158, 16.348], [3.435, 7.846, 23.335], [1.722, 6.236, 16.773], [-0.066, 7.849, 23.342], [8.684, 5.185, 22.238], [0.333, 7.682, 16.198], [5.185, 1.301, 23.694], [6.934, 7.846, 23.338], [3.433, 1.34, 21.743], [0.096, 10.202, 18.01], [6.936, 9.313, 21.944], [5.185, 6.551, 23.708], [0.013, 8.954, 19.658], [-0.068, 2.597, 23.332], [10.167, 3.242, 19.264], [5.185, 10.429, 22.225], [-0.064, 6.596, 21.757], [8.682, 8.996, 23.766], [1.682, 10.432, 22.231], [5.181, 3.743, 23.755], [6.918, 10.196, 19.253], [6.859, 10.543, 14.689], [-0.059, 5.496, 17.58], [7.41, 6.151, 17.581], [1.682, 1.305, 23.699], [8.682, 10.433, 22.232], [9.857, 1.729, 18.148], [1.687, 5.186, 22.232], [6.525, 3.701, 17.973], [8.68, 1.302, 23.705], [9.107, 5.959, 14.918], [5.425, 5.254, 19.998], [-0.112, 2.294, 15.248], [10.248, 1.105, 11.938], [8.089, 5.255, 12.67], [4.013, 10.071, 13.813], [1.762, 5.091, 20.086], [8.843, 2.299, 16.576], [4.716, 1.719, 13.45], [5.412, 3.359, 13.819], [0.895, 2.278, 16.905], [4.884, 2.716, 19.968], [2.784, 1.012, 13.425], [4.611, 2.274, 16.491], [3.97, 4.19, 14.528], [5.866, 0.176, 13.152], [3.803, 8.546, 14.826], [10.02, 0.661, 14.917], [8.807, 10.007, 20.066], [1.814, 9.525, 17.378], [2.599, 5.599, 13.572], [2.948, 6.99, 15.388], [-0.064, 9.139, 14.544], [2.01, 2.089, 14.682], [8.501, 3.135, 11.306]]}, "notes_on_the_results": {"known_limit": "Where our DFT code holds a lanthanide's 4f shell in the core, it uses pslibrary's PAW files with an added f projector. That projector was set by agreement with VASP, so a repeat in VASP isn't wholly independent. "}, "run_times": ["melt and quench of 2 cells with the learned potential PET-MAD, 64 runs (167 atoms): 2,082 to 5,155 s each on 4 vCPUs (AMD EPYC, Intel Xeon).", "r²SCAN relaxation in our DFT code, 128 runs (167 atoms): 120 to 1,335 s each on 16 vCPUs (AMD EPYC, Intel Xeon).", "HSE06 single point in our DFT code, 4 runs (167 atoms): 457 to 1,070 s each on 16 vCPUs (AMD EPYC, Intel Xeon)."]}